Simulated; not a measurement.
{"formula": "LaY4Al", "space_group": "P4/mmm", "property": "magnetic moments under pressure", "method": {"name": "r²SCAN, from cells of slightly less and more volume with the shape and atoms relaxed, at 0 K", "program": "dft", "known_error": "In our tests of r²SCAN on three strongly magnetic metals, the net moment's fall with pressure was within 12% of the measured one in two of them, but three times too small in YFe₂, and in 29 crystals whose d ln m/d ln V was 1 or more, another meta-GGA found no magnetic order in half, and typically differed by a factor of two in the rest."}, "notes": ["The remaining notes are on the crystal's structure and ground state.", "r²SCAN can give a metal moments that are too large, or that the real one lacks, and can choose the wrong order."], "caution": "Some of these results are doubtful; see the notes after them.", "values": {"log_moment_slope_with_log_volume": 0.47, "hydrostatic_bulk_modulus_GPa": 41.6}, "structure": {"cell": {"a": 3.635, "c": 14.117}, "sites": [["La", "1a", 0, 0, 0], ["Y", "2g", 0, 0, 0.3709], ["Y", "2h", 0.5, 0.5, 0.1894], ["Al", "1d", 0.5, 0.5, 0.5]], "relaxed_in": "r²SCAN", "starting_structure": "a calculated one from the Alexandria database"}, "ground_state": {"method": "r²SCAN", "program": "dft", "energy_above_hull_meV_per_atom": 34, "magnetic_order": "antiferromagnetic"}, "notes_on_the_results": {"notes": ["With 2% less and more volume (steps of 0.02 in ln V), and the shape and atoms relaxed, in the same magnetic order, the pressure changes by +0.86 and −0.81 GPa, which is a bulk modulus of 41.6 GPa. Each 1% of volume changes a by 0.31% and c by 0.38%.", "The integral of the spin density's size, which is 0.53 μB per atom, changes by −0.98% when squeezed and by +0.90% when stretched, so d ln m/d ln V is 0.47.", "Its elastic constants didn't settle whether the structure is mechanically stable, and these results are for it with its symmetry kept."]}, "run_times": {"this_property": ["r²SCAN relaxation in a fixed cell, 7 runs (12 atoms, 252 k-points, spin-polarised): from 45 s (1 step) to 3.2 min (3 steps) on 16 vCPUs, summing to 9.7 min."]}}